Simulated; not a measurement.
{"formula": "Rb7NaSi8", "space_group": "Pa-3", "property": "effective masses", "method": {"name": "r²SCAN without spin–orbit coupling or phonons, as the bare bands' conductivity masses, averaged over each edge's carriers at 300 K", "program": "The DFT code and BoltzTraP2 26.3.1", "known_error": "We have no test on bands as narrow as its holes', whose masses depend strongly on the functional, and whose real carriers often hop as small polarons, while in our tests the electrons' masses of 12 semiconductors were 8% off HSE06's."}, "notes": ["The distance to the next band is the least at one k-point, among the states within 0.1 eV of the edge.", "A density-of-states mass gives the effective density of states at 300 K, and can lie under the conductivity mass where a band isn't parabolic.", "Coordinates of k are in the reciprocal axes of the conventional cell.", "The remaining notes are on the crystal's structure and ground state.", "The gap in r²SCAN is typically 20 to 30% too narrow, by our tests."], "values": {"electron_mass_mₑ": 1.3, "electron_density_of_states_mass_mₑ": 5.7, "effective_density_of_conduction_states_at_300_K_per_cm3": 3.4e+20, "conduction_bottom_at": "R", "distance_to_the_next_conduction_band_eV": 0.0, "hole_mass_mₑ": 16, "hole_density_of_states_mass_mₑ": 15, "effective_density_of_valence_states_at_300_K_per_cm3": 1.4e+21, "valence_top_at": "near k = (0.33, 0, 0)", "distance_to_the_next_valence_band_eV": 0.0}, "structure": {"cell": {"a": 13.074}, "sites": [["Rb", "4a", 0, 0, 0], ["Rb", "24d", 0.042, 0.2254, 0.3132], ["Na", "4b", 0.5, 0.5, 0.5], ["Si", "8c", 0.3017, 0.3017, 0.3017], ["Si", "24d", 0.0616, 0.7013, 0.9231]], "relaxed_in": "r²SCAN", "starting_structure": "a calculated one from the Materials Project"}, "ground_state": {"method": "r²SCAN", "program": "dft", "energy_above_hull_meV_per_atom": 0, "magnetic_order": "none"}, "notes_on_the_results": {"notes": ["Four bands meet at the conduction bottom, to within 5 meV."]}, "run_times": {"this_property": ["r²SCAN single point with band energies, 7 runs (64 atoms, 4 k-points): from 12 s (bands at 2 k-points) to 7.0 min (bands at 320 k-points) on 16 vCPUs, summing to 23 min.", "BoltzTraP2, band interpolation and Boltzmann transport (64 atoms, 28 bands, 378 irreducible k-points): 5 s on 4 vCPUs (Intel Xeon).", "Together these used 6.3 vCPU-hours."]}}